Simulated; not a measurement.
{"formula": "CoAl2Br8", "space_group": "C2/m", "property": "relaxed structure and formation energy", "method": {"name": "r²SCAN+U+rVV10 (U = 2.3 eV on Co)", "program": "dft", "known_error": "On oxides and halides with a U in our tests, it missed measured formation enthalpies by 0.03 eV per atom and volumes by 2% on average. Its competing phases and elements may have used any of our builds. Put on one zero, their energies agreed within 0.13 meV per atom in nine of ten, but about one magnetic run in fifty ended in another state."}, "notes": ["A learned potential took the relaxation's first steps, and DFT finished it. No distortion of lower symmetry was looked for, except any that an order of spins or orbitals brings, so the crystal may be unstable against one.", "The hull is built from a list of measured and predicted phases of these elements, in the same method. Most of those were relaxed by a learned potential and then loosely by DFT, which in a few left the potential's cell as it was.", "The energies of the metals with a U, and of O₂, F₂ and Cl₂, each have a shift that is fitted to measured formation enthalpies.", "A label such as Br1 counts that element's sites, in the structure's order.", "The formation energy is relative to Co's fitted energy, fcc Al and solid Br₂.", "Its gap is called direct or indirect in the zone of the magnetic cell, which is twice as large as the crystal's primitive cell and folds its bands.", "In our tests on five chlorides and bromides, the gap in r²SCAN with a U was up to 1.5 eV too narrow.", "r²SCAN+U+rVV10 can choose the wrong magnetic order, or give one to a crystal that really has none."], "caution": "Some of these results are doubtful; see the notes after them.", "structure": {"cell": {"a": 13.209, "b": 8.002, "c": 6.227, "beta": 92.47}, "sites": [["Co", "2a", 0, 0, 0], ["Al", "4i", 0.1748, 0, 0.623], ["Br", "4i", 0.1699, 0, 0.2492], ["Br", "4i", 0.3402, 0, 0.7312], ["Br", "8j", 0.0837, 0.2228, 0.7628]], "relaxed_in": "r²SCAN+U+rVV10 (U = 2.3 eV on Co)", "before_relaxation": {"source": "a calculated one from the Alexandria database", "space_group": "C2/m", "cell": {"a": 12.382, "b": 10.579, "c": 6.309, "beta": 95.5}, "sites": [["Co", "2a", 0, 0, 0], ["Al", "4i", 0.1909, 0, 0.6493], ["Br", "4i", 0.1805, 0, 0.2748], ["Br", "4i", 0.3699, 0, 0.7676], ["Br", "8j", 0.0926, 0.1692, 0.7815]]}}, "values": {"formation_energy_eV_per_atom": -1.083, "energy_above_hull_meV_per_atom": 8, "band_gap_eV": 2.74, "gap_is_direct": true, "least_direct_gap_eV": 2.74, "density_g_per_cm3": 3.8, "volume_Å3_per_atom": 29.89, "magnetic_order": "antiferromagnetic", "kind_of_order_is_decided_in_this_method": true, "net_moment_μB_per_formula_unit": 0.0, "dimensions_of_bonding": 1, "is_polar": false, "nearest_neighbours_Å": {"Al–Br": 2.26, "Co–Br": 2.59}, "neighbours": {"Co": "6 Br (4 at 2.59 and 2 at 2.67 Å) [CoBr₆ octahedron, angles 87 to 93°]", "Al": "4 Br (1 at 2.26, 1 at 2.33 and 2 at 2.34 Å) [AlBr₄ tetrahedron, angles 99 to 113°]", "Br1": "1 Al at 2.33 Å and 1 Co at 2.67 Å (Al–Br–Co 125°)", "Br2": "1 Al at 2.26 Å", "Br3": "1 Al at 2.34 Å and 1 Co at 2.59 Å (Al–Br–Co 86°)"}, "shortest_distances_of_other_pairs_Å": {"Co–Al": 3.36}, "lowest_mixture_of_other_formulas": [{"formula": "AlBr3", "space_group": "C2/m", "share_of_atoms": 0.727, "formation_energy_eV_per_atom": -1.246, "structure_is_by_analogy": true}, {"formula": "CoBr2", "space_group": "P-3m1", "share_of_atoms": 0.273, "formation_energy_eV_per_atom": -0.679, "structure_is_from": "the Materials Project"}], "energy_above_that_mixture_meV_per_atom": 8}, "notes_on_the_results": {"notes": ["The lowest orders that were compared lie within 1 meV per magnetic atom of each other, so in this method the crystal would order only below about 10 K, if at all, unless other pairs of spins couple more strongly.", "The crystal's relaxation moved far from the starting structure.", "Through its 6 Br, Co shares edges with 2 Al, and corners with 2 Al. Through its 4 Br, Al shares an edge with 1 Co, and a corner with 1 Co.", "The strongest bonds, judged by their lengths, form chains, and the shortest contact between those is Br–Br at 3.91 Å.", "The AlBr₃ in the mixture lies 26 meV per atom below a measured form, which is in space group P2_1/c (COD 1557154).", "Another structure of this formula, one built by analogy with a form of CoAl₂Cl₈, in space group C2/c, lies 4 meV per atom below the crystal, which counts as a tie, and has nearly the same volume.", "Occupations of the d shells' natural orbitals, out of 1 for each spin, with U = 2.3 eV on Co: Co, majority 1.00 × 5 and minority 1.00, 0.99, 0.16, 0.13, 0.04.", "The electrons with a U may settle in several states, and this is the lowest that a search found in this cell."]}, "run_times": {"relaxation_and_ground_state": ["The learned potential PET-OMat, first guess at the structure, which DFT may not use (11 atoms): 11 s on 4 vCPUs (AMD EPYC).", "r²SCAN+U+rVV10 single point, 9 runs (11 atoms): from 9 s (24 k-points, light settings) to 31 s (30 k-points, spin-polarised) on 4 vCPUs (Intel Xeon), summing to 2.7 min.", "r²SCAN+U+rVV10 single point, 13 runs (spin-polarised, light settings): from 6 s (11 atoms, 48 k-points) to 17 s (22 atoms, 30 k-points) on 16 vCPUs (Intel Xeon), summing to 2.3 min.", "r²SCAN+U+rVV10 search for the lowest filling of the orbitals, 3 runs (9 k-points, spin-polarised, light settings): from 62 s (22 atoms) to 4.9 min (11 atoms) on 4 vCPUs (Intel Xeon), summing to 7.8 min.", "r²SCAN+U+rVV10 relaxation, 6 runs (spin-polarised): from 10 s (11 atoms, 30 k-points, 2 steps) to 43 s (22 atoms, 72 k-points, 2 steps) on 16 vCPUs (Intel Xeon), summing to 1.9 min.", "r²SCAN+U+rVV10 single point with band energies, 3 runs (22 atoms, 72 k-points, spin-polarised): from 33 s (bands at 30 k-points) to 40 s (bands at 46 k-points) on 16 vCPUs (Intel Xeon), summing to 1.8 min.", "Together these used 2.3 vCPU-hours."]}}